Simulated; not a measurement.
{"material": "amorphous Sb₄₂As₁₁Se₄₇", "nominal_atomic_percent": {"As": 11.0, "Sb": 42.0, "Se": 47.0}, "how_its_cells_were_made": "A learned potential (a NEP) cooled 6 melts of about 100 atoms (starting temperature 1200 K) at 0.7 K/ps, under 0.3 GPa, and another, PET-MAD, annealed them. VASP, in r²SCAN+rVV10 without spin, then relaxed each glass's atoms and volume at 0 K. The melts were cooled under a load, which was chosen to bring six trial glasses near their measured densities. So fast a quench leaves more disorder than a real glass has, and the composition may really crystallise or unmix.", "cell": "Number 1 of 6. One cell's values scatter about the glass's.", "atoms_in_the_cell": {"As": 11, "Sb": 41, "Se": 46}, "structure": {"method": "A learned potential's quench, last relaxed in r²SCAN+rVV10 by our DFT code.", "cubic_cell_side_angstrom": 14.384, "positions_angstrom": {"As": [[8.9, 4.8, 2.89], [5.97, 5.32, 0.54], [11.78, 11.77, 14.09], [13.47, 2.64, 10.37], [8.57, 8.18, 5.14], [4.28, 6.71, 13.81], [7.24, 1.47, 1.33], [9.71, 12.24, 0.92], [12.04, 9.35, 13.8], [6.68, 12.13, 9.27], [5.37, 9.83, 7.27]], "Sb": [[3.48, 13.51, 1.34], [4.8, 9.31, 13.96], [13.59, 8.65, 2.79], [3.68, 8.75, 5.42], [9.75, 3.78, 0.55], [13.48, 5.31, 9.8], [13.87, 13.6, 0.79], [10.49, 8.72, 11.65], [13.47, 0.13, 5.0], [7.52, 0.06, 10.38], [2.55, 10.8, 2.37], [8.04, 5.45, 13.15], [2.97, 5.82, 10.46], [10.5, 3.44, 4.98], [1.84, 6.61, 0.58], [3.93, 12.11, 6.76], [0.19, 9.36, 11.44], [7.87, 11.7, 13.38], [2.9, 4.8, 6.44], [7.16, 6.86, 2.41], [13.33, 4.38, 2.36], [11.02, 11.96, 5.97], [0.99, 9.84, 8.69], [0.24, 2.54, 12.77], [11.05, 2.96, 11.45], [7.14, 13.67, 2.91], [4.68, 11.82, 11.07], [10.21, 8.59, 7.22], [1.33, 12.81, 12.96], [3.57, 1.24, 8.42], [2.69, 1.68, 4.36], [5.62, 3.11, 10.58], [11.17, 13.03, 11.8], [10.06, 8.38, 1.02], [4.07, 3.58, 2.51], [6.67, 6.89, 6.48], [11.66, 0.45, 8.58], [13.45, 6.54, 5.93], [8.5, 5.38, 9.21], [7.08, 2.97, 3.56], [7.15, 10.48, 5.34]], "Se": [[8.14, 8.84, 13.76], [11.3, 5.56, 11.26], [0.0, 11.19, 2.57], [5.47, 6.11, 4.24], [3.58, 3.77, 12.03], [6.08, 5.78, 10.06], [7.9, 4.61, 6.78], [4.54, 2.68, 6.27], [5.99, 14.09, 7.95], [9.66, 13.53, 7.55], [6.2, 12.12, 1.08], [2.04, 10.82, 5.52], [1.47, 0.8, 1.82], [13.28, 9.07, 5.36], [1.02, 3.71, 5.08], [8.42, 8.02, 9.02], [1.96, 0.73, 12.05], [8.97, 14.19, 12.85], [8.71, 1.53, 5.0], [1.96, 4.03, 8.75], [2.78, 11.87, 9.22], [11.85, 2.32, 2.97], [4.99, 9.22, 11.36], [2.2, 7.73, 8.02], [9.96, 2.41, 9.14], [12.44, 1.98, 6.59], [0.68, 6.15, 11.74], [12.58, 8.65, 9.94], [2.23, 9.82, 14.25], [9.85, 10.48, 2.52], [9.68, 11.07, 10.88], [11.34, 13.52, 3.92], [13.35, 12.64, 6.89], [11.96, 6.06, 3.84], [11.97, 5.16, 0.25], [5.35, 9.83, 3.56], [13.96, 11.99, 11.17], [1.83, 0.12, 7.05], [4.94, 1.79, 0.73], [2.06, 4.03, 0.93], [1.47, 7.38, 3.11], [12.68, 1.05, 13.69], [7.52, 3.04, 12.36], [4.63, 13.82, 3.74], [11.27, 6.22, 7.35], [5.41, 0.46, 11.75]]}}, "density": {"method": "The volume that VASP's r²SCAN+rVV10 gave after the learned potential's quench.", "known_error": "It was about 4% under the measured density in 32 chalcogenide glasses and films.", "g_per_cm3": 5.27}, "thermal_conductivity": {"method": "Calculated by the harmonic theory of Allen and Feldman, in r²SCAN+rVV10 without spin, by our plane-wave PAW DFT code. That relaxed the cell's atoms again at its volume, to 0.003 eV/Å, and found its force constants by perturbation theory, at 300 eV and Γ. They were interpolated to 4×4×4 wavevectors, with the long-ranged forces of the Born charges. A mode's diffusivity sums its couplings to the others by the heat flux, and we gave that sum's delta function a Gaussian's standard deviation of 0.34 meV, which is four spacings of the lower half of the modes. The modes have Bose–Einstein statistics, and the structure is frozen at every temperature. Anharmonicity, the long free paths of sound waves, any electrons' heat and a film's interfaces are left out.", "known_error": "It usually reads low, and it failed its check on changes. For about 35 chalcogenide glasses and films at room temperature, it gave a median of about 0.75 of the measured value, and 0.6 to 1.15 for eight in ten. Most bulk selenides read about 0.7, as did Ge₂Sb₂Te₅, the best-measured film, while one laboratory's films and two Te-rich glasses mostly read high. It followed the changes among bulk Ge–Ga–Se glasses, but among like tellurides it did worse than assuming none. Other temperatures are unchecked, and many such glasses soften or crystallise below 600 K.", "at_300_k_w_per_m_k": 0.166, "along_x_y_and_z_at_300_k_w_per_m_k": [0.163, 0.18, 0.156], "by_temperature_w_per_m_k": {"100 K": 0.149, "150 K": 0.159, "200 K": 0.163, "250 K": 0.165, "300 K": 0.166, "400 K": 0.167, "500 K": 0.168, "600 K": 0.168}}, "dielectric_response": {"method": "Perturbation theory in r²SCAN+rVV10 by our DFT code, on one shifted k-point, with the ions' part from the harmonic modes at Γ. One soft mode can dominate that part in a cell.", "known_error": "These weren't checked against measurements, and defect levels in a quenched cell's gap can inflate them. In 99 chalcogenide cells the electronic constant was a median 6% above that of a method in VASP, and the static one 9%. In this cell, the program warned that the k-points may be too few for this response.", "electronic_dielectric_constant": 12.7, "static_dielectric_constant": 26.9, "mean_born_charges_e": {"As": -0.66, "Sb": 2.63, "Se": -2.18}}, "run_times": ["r²SCAN+rVV10 relaxation, perturbation theory with a field and Allen–Feldman sums in our DFT code (98 atoms): 1,096 s on 16 vCPUs (AMD EPYC)."]}